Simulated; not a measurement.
{"formula": "BaAl2Se4", "space_group": "Cccm", "property": "lattice thermal conductivity", "of": {"temperature_K": 300}, "method": {"name": "the phonons' Boltzmann equation with three-phonon, four-phonon and isotope scattering, and wave-like tunnelling between branches, on forces from r²SCAN+rVV10", "program": "The DFT code, phono3py 4.13 and FourPhonon 1.3, with our own scripts for the force constants", "known_error": "In our test of r²SCAN near 300 K on 44 crystals that are bonded in three dimensions, it lay typically 13% above single crystals' measured values and 50% above polycrystals', and one in ten was off by a factor of 2."}, "notes": ["The crystal is taken as perfectly ordered, and any mixing of its elements on one kind of site, as in a solid solution, would usually lower the conductivity, and greatly if their masses differ widely.", "The conductivity is a mean over directions, for the perfect lattice as it is at 0 K, whether or not that survives to this temperature.", "The force constants were fitted to the forces in 100 randomly displaced supercells, with Born charges found by perturbation theory with r²SCAN.", "The strongest bonds set the cubic forces' share, which says little of a loosely held atom.", "The carriers' medians are weighted by the heat that each mode carries, and that of the free path needn't be the product of the other two. These medians follow whichever modes still carry the heat, so more scattering can raise them.", "The carriers' speed along a direction is only its part that way, and the figures that name no direction are of the mean.", "Branches are counted from the lowest at each wavevector.", "The phonons' mesh has 550 wavevectors, and a listed mode's share of the heat is that of all its equivalent wavevectors together. The modes nearest Γ also stand for the longer waves that the mesh misses, so their shares, and those of the lowest frequencies, depend on the mesh.", "Tunnelling between branches is in the conductivity, and is left out of the shares of the heat and of the medians.", "An element's sites are numbered in the order in which the structure lists them.", "Wavevectors q are in the reciprocal axes of the conventional cell.", "The remaining notes are on the crystal's structure and ground state.", "The gap in r²SCAN+rVV10 is typically 20 to 30% too narrow, by our tests."], "structure": {"cell": {"a": 6.192, "b": 11.353, "c": 11.385}, "sites": [["Ba", "4a", 0, 0, 0.25], ["Al", "8l", 0.0007, 0.2568, 0], ["Se", "8k", 0.25, 0.25, 0.1612], ["Se", "8l", 0.2404, 0.911, 0]], "relaxed_in": "r²SCAN+rVV10", "starting_structure": "a calculated one from the Materials Project"}, "values": {"conductivity_W_per_m_K": 2.6, "conductivity_by_axis_W_per_m_K": {"a": 4.3, "b": 2.0, "c": 1.6}, "isotopically_pure_conductivity_W_per_m_K": 2.7, "conductivity_in_100_nm_grains_W_per_m_K": 1.9, "conductivity_by_axis_within_one_100_nm_grain_W_per_m_K": {"a": 3.1, "b": 1.4, "c": 1.1}, "frequency_below_which_heat_is_carried_in_100_nm_grains_cm-1": {"50%": 58, "90%": 170}, "percent_of_heat_by_the_lowest_three_branches_in_100_nm_grains": 40, "lattice_thermal_diffusivity_mm2_per_s": 2.0, "isochoric_heat_capacity_MJ_per_m3_K": 1.33, "heat_carriers": {"median_free_path_nm": 20, "median_speed_km_per_s": 1.8, "median_lifetime_ps": 12, "percent_of_heat_capacity_that_carries_half_the_heat": 1.9}, "heat_carriers_along_the_best_direction": {"median_speed_km_per_s": 1.5, "median_lifetime_ps": 9.4, "percent_of_heat_capacity_that_carries_half_the_heat": 2.0}, "heat_carriers_along_the_worst_direction": {"median_speed_km_per_s": 1.3, "median_lifetime_ps": 17, "percent_of_heat_capacity_that_carries_half_the_heat": 0.37}, "frequency_below_which_heat_is_carried_cm-1": {"50%": 41, "90%": 151}, "percent_of_heat_by_frequency_cm-1": {"0 to 50": 59, "50 to 100": 24, "100 to 150": 7, "150 to 200": 4, "200 to 250": 0, "250 to 300": 0, "300 to 350": 1, "over 350": 4}, "percent_of_heat_by_branch": {"1": 18, "2": 20, "3": 17, "4": 5, "5": 5, "6": 3, "7 to 42": 33}, "modes_that_carry_the_most_heat": [{"branch": 3, "at": "q = (1/11, 0, 0)", "equivalent_wavevectors": 2, "frequency_cm-1": 22, "speed_km_per_s": 4.4, "lifetime_ps": 100, "percent_of_heat": 4.5}, {"branch": 1, "at": "q = (1/11, 0, 0)", "equivalent_wavevectors": 2, "frequency_cm-1": 10, "speed_km_per_s": 1.9, "lifetime_ps": 250, "percent_of_heat": 2.2}, {"branch": 3, "at": "q = (1/11, 0, 1/5)", "equivalent_wavevectors": 4, "frequency_cm-1": 28, "speed_km_per_s": 3.5, "lifetime_ps": 38, "percent_of_heat": 2.2}, {"branch": 2, "at": "q = (0, 0, 1/5)", "equivalent_wavevectors": 2, "frequency_cm-1": 12, "speed_km_per_s": 1.9, "lifetime_ps": 180, "percent_of_heat": 2.1}, {"branch": 2, "at": "q = (1/11, 1/5, 0)", "equivalent_wavevectors": 4, "frequency_cm-1": 18, "speed_km_per_s": 2.2, "lifetime_ps": 81, "percent_of_heat": 1.9}, {"branch": 2, "at": "q = (1/11, 0, 1/5)", "equivalent_wavevectors": 4, "frequency_cm-1": 18, "speed_km_per_s": 2.2, "lifetime_ps": 70, "percent_of_heat": 1.7}, {"branch": 3, "at": "q = (0, 1/5, 0)", "equivalent_wavevectors": 2, "frequency_cm-1": 20, "speed_km_per_s": 3.4, "lifetime_ps": 47, "percent_of_heat": 1.6}, {"branch": 2, "at": "q = (1/11, 1/5, 1/5)", "equivalent_wavevectors": 8, "frequency_cm-1": 22, "speed_km_per_s": 2.2, "lifetime_ps": 39, "percent_of_heat": 1.6}], "heat_capacity_weighted_anharmonic_linewidth_percent_of_frequency": 1.4, "cubic_forces_at_classical_thermal_displacements_percent_of_harmonic": 17, "four_phonon_percent_of_heat_carrying_phonons_scattering": 6, "tunnelling_percent_of_conductivity": 4}, "ground_state": {"method": "r²SCAN+rVV10", "program": "dft", "energy_above_hull_meV_per_atom": 0, "magnetic_order": "none"}, "notes_on_the_results": {"notes": ["The conductivity would be 7% higher without four-phonon scattering, and unchanged in the relaxation-time approximation.", "Our own correction for the longest sound waves, which phono3py's mesh samples poorly, gives 11% of the conductivity.", "The grains' walls are taken to scatter every phonon. The conductivity in grains includes 0.11 W/(m K) of tunnelling, which was calculated again with the walls' scattering added to the modes' widths. The values by axis within one grain include tunnelling.", "Tunnelling isn't calculated again for the mean values without four-phonon scattering and with one isotope of each element, but is held at 0.11 W/(m K).", "By the fitted force constants, the lowest optical mode at Γ is 32 cm⁻¹, with 71% of its kinetic energy on Ba and 29% on Se (14% on Se1 and 14% on Se2); and the lowest mode of the waves that double the cell, at q = (0, 0, 1/2), is 26 cm⁻¹, moving the atoms mostly along a, with 49% of its kinetic energy on Se (26% on Se2 and 23% on Se1) and 44% on Ba. Under 40 cm⁻¹ the fit can be off by tens of cm⁻¹, and can hide a weak instability. A mode can be low because its atoms are heavy, so these shares needn't show which atom is held most loosely.", "A separate calculation of its harmonic spectrum, by frozen waves, found no imaginary mode at its own wavevectors."]}, "run_times": {"this_property": ["Drawing of randomly displaced supercells: 1 s on 4 vCPUs (Intel Xeon).", "r²SCAN+rVV10 single point, 104 runs: from 8 s (42 atoms, 2×2×2 k-mesh) to 32 s (70 atoms, 8 k-points) on 16 vCPUs (AMD EPYC), summing to 30 min.", "r²SCAN DFPT permittivity and Born charges with their ground state (14 atoms, 24 k-points, further k-points of its own for the field's response): 32 s on 4 vCPUs (Intel Xeon 6975P-C).", "phono3py and FourPhonon, phonon Boltzmann transport with three-phonon scattering and randomly sampled four-phonon processes, after a fit of force constants to given forces (14 atoms, 550 three-phonon q-points): 7.0 min on 16 vCPUs (AMD EPYC).", "Together these used 9.8 vCPU-hours."]}}